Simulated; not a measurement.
{"formula": "KMnCr2O8", "space_group": "P-1", "property": "relaxed structure and formation energy", "method": {"name": "r²SCAN+U (U = 1.7 eV on Mn and 1 eV on Cr)", "program": "dft", "known_error": "On oxides and halides with a U in our tests, it missed measured formation enthalpies by 0.03 eV per atom and volumes by 1% on average. Its competing phases and elements may have used any of our builds. Put on one zero, their energies agreed within 0.13 meV per atom in nine of ten, but about one magnetic run in fifty ended in another state."}, "notes": ["The hull is built from a list of measured and predicted phases of these elements, in the same method. Most of those were relaxed by a learned potential and then loosely by DFT, which in a few left the potential's cell as it was.", "The energies of the metals with a U, and of O₂, F₂ and Cl₂, each have a shift that is fitted to measured formation enthalpies.", "A label such as O1 counts that element's sites, in the structure's order.", "The formation energy is relative to bcc K, Mn's fitted energy, Cr's fitted energy and O₂'s fitted energy.", "Our list of phases has no other structure of this formula, so none was compared.", "Its gap is called direct or indirect in the zone of the magnetic cell, which is twice as large as the crystal's primitive cell and folds its bands.", "In our tests on oxides, the gap in r²SCAN with a U missed measured ones by 0.5 eV on average, and was about as often too wide as too narrow.", "r²SCAN+U can choose the wrong magnetic order, or give one to a crystal that really has none."], "caution": "Some of these results are doubtful; see the notes after them.", "structure": {"cell": {"a": 4.98, "b": 5.098, "c": 7.724, "alpha": 83.36, "beta": 85.94, "gamma": 66.71}, "sites": [["K", "1a", 0, 0, 0], ["Mn", "1b", 0, 0, 0.5], ["Cr", "2i", 0.3846, 0.3702, 0.2934], ["O", "2i", 0.2486, 0.7928, 0.6883], ["O", "2i", 0.2224, 0.2311, 0.4499], ["O", "2i", 0.2746, 0.713, 0.3138], ["O", "2i", 0.3046, 0.3291, 0.1048]], "relaxed_in": "r²SCAN+U (U = 1.7 eV on Mn and 1 eV on Cr)", "before_relaxation": {"source": "a calculated one from the Open Quantum Materials Database", "space_group": "P-1", "cell": {"a": 4.851, "b": 4.951, "c": 7.601, "alpha": 82.38, "beta": 84.38, "gamma": 68.71}, "sites": [["K", "1a", 0, 0, 0], ["Mn", "1b", 0, 0, 0.5], ["Cr", "2i", 0.3953, 0.383, 0.2897], ["O", "2i", 0.2312, 0.7701, 0.6961], ["O", "2i", 0.233, 0.2424, 0.464], ["O", "2i", 0.2856, 0.7376, 0.3029], ["O", "2i", 0.3122, 0.328, 0.1001]]}}, "values": {"formation_energy_eV_per_atom": -1.867, "energy_above_hull_meV_per_atom": 13, "band_gap_eV": 1.35, "gap_is_direct": false, "least_direct_gap_eV": 1.43, "density_g_per_cm3": 3.03, "volume_Å3_per_atom": 14.9, "magnetic_order": "antiferromagnetic", "kind_of_order_is_decided_in_this_method": true, "net_moment_μB_per_formula_unit": 0.0, "dimensions_of_bonding": 3, "is_polar": false, "nearest_neighbours_Å": {"Cr–O": 1.59, "Mn–O": 1.9, "K–O": 2.75}, "neighbours": {"K": "10 O at 2.75 to 3.28 Å", "Mn": "6 O (4 at 1.90 and 2 at 2.17 Å) [MnO₆ octahedron, uneven bonds]", "Cr": "4 O at 1.59 to 1.69 Å [CrO₄ tetrahedron]", "O1": "1 Cr at 1.69 Å, 1 Mn at 1.90 Å (Cr–O–Mn 134°) and 1 K at 2.75 Å", "O2": "1 Cr at 1.65 Å and 1 Mn at 1.90 Å (Cr–O–Mn 145°)", "O3": "1 Cr at 1.63 Å, 1 Mn at 2.17 Å (Cr–O–Mn 135°) and 1 K at 2.82 Å", "O4": "1 Cr at 1.59 Å and 3 K (1 at 2.88, 1 at 3.18 and 1 at 3.28 Å)"}, "shortest_distances_of_other_pairs_Å": {"Mn–Cr": 3.3, "K–Cr": 3.63, "K–Mn": 3.86, "Cr–Cr": 3.99}, "lowest_mixture_of_other_formulas": [{"formula": "KCr3O8", "space_group": "C2/m", "share_of_atoms": 0.5, "formation_energy_eV_per_atom": -1.953, "structure_is_from": "the Materials Project"}, {"formula": "MnO2", "space_group": "P4_2/mnm", "share_of_atoms": 0.25, "formation_energy_eV_per_atom": -1.836, "structure_is_from": "the Materials Project"}, {"formula": "K2Cr2O7", "space_group": "C2/c", "share_of_atoms": 0.229, "formation_energy_eV_per_atom": -1.938, "structure_is_from": "the Materials Project"}, {"formula": "O2", "share_of_atoms": 0.021}], "energy_above_that_mixture_meV_per_atom": 13}, "notes_on_the_results": {"notes": ["DFT reaches this structure both by itself and after a learned potential has taken the relaxation's first steps. No distortion of lower symmetry was looked for, except any that an order of spins or orbitals brings, so the crystal may be unstable against one.", "Through its 6 O, Mn shares corners with 6 Cr. Through its 4 O, Cr shares corners with 3 Mn. That count leaves out K.", "Occupations of the d shells' natural orbitals, out of 1 for each spin, with U = 1 eV on Cr and 1.7 eV on Mn: Mn, majority 0.99 × 2, 0.98, 0.94, 0.43 and minority 0.25, 0.15, 0.09, 0.07 × 2; Cr, majority 0.46, 0.45, 0.44, 0.43, 0.42 and minority 0.44 × 2, 0.43, 0.42, 0.40.", "The electrons with a U may settle in several states, and this is the lowest that a search found in this cell."]}, "run_times": {"relaxation_and_ground_state": ["The learned potential PET-OMat, first guess at the structure, which DFT may not use (12 atoms): 10 s on 4 vCPUs (AMD EPYC).", "r²SCAN+U single point, 9 runs (12 atoms, spin-polarised): from 12 s (60 k-points, light settings) to 35 s (60 k-points) on 4 vCPUs, summing to 3.2 min.", "r²SCAN+U single point, 12 runs (spin-polarised): from 6 s (24 atoms, 30 k-points, light settings) to 24 s (24 atoms, 126 k-points) on 16 vCPUs, summing to 2.4 min.", "r²SCAN+U search for the lowest filling of the orbitals, 3 runs (spin-polarised, light settings): from 16 s (24 atoms, 8 k-points) to 99 s (12 atoms, 18 k-points) on 4 vCPUs, summing to 2.9 min.", "r²SCAN+U relaxation, 2 runs (12 atoms, 60 k-points, spin-polarised): 14 s (7 steps) and 15 s (9 steps) on 16 vCPUs.", "r²SCAN+U single point with band energies, 3 runs (24 atoms, 126 k-points, spin-polarised): from 34 s (bands at 111 k-points) to 61 s (bands at 15 k-points) on 16 vCPUs, summing to 2.4 min.", "Together these used 1.8 vCPU-hours."]}}